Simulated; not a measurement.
{"material": "amorphous La₀.₉Al₀.₁O₁.₅ on GaN", "family": "amorphous insulators on GaN and silicon carbide", "design": {"channel": "GaN", "host": "La", "guest": "Al", "share": 0.1, "nitrogen": 0}, "what": "one periodic stack of amorphous La₀.₉Al₀.₁O₁.₅ and GaN(0001), with two interfaces", "formula": "Al4Ga120La36H18N120O69", "method": "Quenched from the melt with the learned potential PET-MAD, and partly relaxed in r²SCAN with the channel's inner planes held. The barriers use this stack's line-up, HSE06 edges for the channel, and dielectric-dependent PBE0 edges for the vibrating glass. The channel is two mirrored halves, whose backs are capped with hydrogen and face each other across a gap.", "check_against_measurements": {"summary": "Barriers for holes were compared with 18 photoemission values from three groups, mostly of simple oxides on GaN. A change of insulator within one group's values was 0.63 eV off, against 1.03 eV for predicting no change, but among the metal oxides alone it was hardly better than predicting no change. Barriers for electrons failed the same check (1.6 eV off, no better than no change), and oxynitrides, the interface's own dipole and the other properties are unchecked.", "properties": {"barrier for holes": {"bar": "missed, with an error in a change of 0.63 eV, where 0.5 was allowed and predicting no change gives 1.03", "least_change_taken_as_resolved": "0.65 eV"}}, "failed": {"barrier for electrons": "an error in a change of 1.63 eV, against a bar of 0.50 and 1.60 for predicting no change"}}, "known_limit": "Against 12 measured cases on GaN and SiC, ten of this method's conduction edges were within about 0.8 eV, as often high as low. MgO's was about 3 eV too low, and that of an oxide of Al and Ti 1.5 eV too high. So a change in the barrier for electrons between insulators was no better than predicting none.", "caveats": ["By our own rule, a cell is partly crystallised if its cations' strongest Bragg peak is over half a perfect crystal's. Glassy ones have 0.15 to 0.4 of it, and some lie between.", "The hybrid's gaps of these glasses can miss those of real films by about 2 eV either way. Silica's is 9.9 eV against a measured 8.9 (Afanas'ev and Stesmans, 2000), and MgO's barriers on GaN are 2.3 eV for holes and 0.1 for electrons, against a measured 1.2 and 2.8 (Supardan and colleagues, 2019)."], "against_photoemission": "This very pair wasn't compared. In the check's La₂O₃ on GaN, the barrier for holes is 0.97 eV below one group's measured value. This design may miss by another amount.", "quench_ps": 13.8, "partly_crystallised": false, "strongest_bragg_peak_of_the_cations": 0.29, "barriers_ev": {"electrons": 1.324, "holes": 0.8}, "r2scan_gap_at_one_k_point_ev": 2.383, "largest_force_left_ev_angstrom": 0.32, "structure_from_learned_potential": {"lattice_angstrom": [[9.567, 5.524, 0.0], [-9.567, 5.524, 0.0], [0.0, 0.0, 48.495]], "sites_fractional": [["Ga", 0.9947, 0.4963, 0.583], ["Ga", 0.1592, 0.8282, 0.5792], ["Ga", 0.9977, 0.9946, 0.5645], ["Ga", 0.1625, 0.3283, 0.5789], ["Ga", 0.3228, 0.6619, 0.5796], ["Ga", 0.3266, 0.1545, 0.5792], ["Ga", 0.4939, 0.4979, 0.5795], ["Ga", 0.6647, 0.8284, 0.5689], ["Ga", 0.5023, 0.9998, 0.5801], ["Ga", 0.6689, 0.3338, 0.5803], ["Ga", 0.8318, 0.6788, 0.5792], ["Ga", 0.8356, 0.1589, 0.5798], ["N", 0.1583, 0.6615, 0.566], ["N", 0.3323, 0.9924, 0.5657], ["N", 0.1658, 0.1639, 0.5639], ["N", 0.3275, 0.4971, 0.5658], ["N", 0.4965, 0.8295, 0.5657], ["N", 0.4952, 0.3277, 0.5673], ["N", 0.6602, 0.6597, 0.5636], ["N", 0.83, 0.9958, 0.5622], ["N", 0.6697, 0.1655, 0.5666], ["N", 0.832, 0.5061, 0.5675], ["N", 0.9996, 0.8294, 0.5623], ["N", 0.996, 0.3301, 0.5664], ["Ga", 0.1646, 0.6648, 0.5258], ["Ga", 0.3331, 0.9988, 0.5255], ["Ga", 0.1716, 0.1715, 0.5234], ["Ga", 0.3331, 0.5003, 0.5255], ["Ga", 0.496, 0.8328, 0.5244], ["Ga", 0.5002, 0.3327, 0.5261], ["Ga", 0.6661, 0.6629, 0.5235], ["Ga", 0.8313, 0.0019, 0.5217], ["Ga", 0.6668, 0.167, 0.5259], ["Ga", 0.834, 0.5002, 0.5265], ["Ga", 0.0004, 0.8282, 0.5226], ["Ga", 0.9997, 0.3342, 0.526], ["N", 0.0, 0.5, 0.5118], ["N", 0.1667, 0.8333, 0.5118], ["N", 0.0, 0.0, 0.5118], ["N", 0.1667, 0.3333, 0.5118], ["N", 0.3333, 0.6667, 0.5118], ["N", 0.3333, 0.1667, 0.5118], ["N", 0.5, 0.5, 0.5118], ["N", 0.6667, 0.8333, 0.5118], ["N", 0.5, 0.0, 0.5118], ["N", 0.6667, 0.3333, 0.5118], ["N", 0.8333, 0.6667, 0.5118], ["N", 0.8333, 0.1667, 0.5118], ["Ga", 0.0, 0.5, 0.4715], ["Ga", 0.1667, 0.8333, 0.4715], ["Ga", 0.0, 0.0, 0.4715], ["Ga", 0.1667, 0.3333, 0.4715], ["Ga", 0.3333, 0.6667, 0.4715], ["Ga", 0.3333, 0.1667, 0.4715], ["Ga", 0.5, 0.5, 0.4715], ["Ga", 0.6667, 0.8333, 0.4715], ["Ga", 0.5, 0.0, 0.4715], ["Ga", 0.6667, 0.3333, 0.4715], ["Ga", 0.8333, 0.6667, 0.4715], ["Ga", 0.8333, 0.1667, 0.4715], ["N", 0.1667, 0.6667, 0.4583], ["N", 0.3333, 1.0, 0.4583], ["N", 0.1667, 0.1667, 0.4583], ["N", 0.3333, 0.5, 0.4583], ["N", 0.5, 0.8333, 0.4583], ["N", 0.5, 0.3333, 0.4583], ["N", 0.6667, 0.6667, 0.4583], ["N", 0.8333, 1.0, 0.4583], ["N", 0.6667, 0.1667, 0.4583], ["N", 0.8333, 0.5, 0.4583], ["N", 0.0, 0.8333, 0.4583], ["N", 1.0, 0.3333, 0.4583], ["Ga", 0.1667, 0.6667, 0.4179], ["Ga", 0.3333, 1.0, 0.4179], ["Ga", 0.1667, 0.1667, 0.4179], ["Ga", 0.3333, 0.5, 0.4179], ["Ga", 0.5, 0.8333, 0.4179], ["Ga", 0.5, 0.3333, 0.4179], ["Ga", 0.6667, 0.6667, 0.4179], ["Ga", 0.8333, 1.0, 0.4179], ["Ga", 0.6667, 0.1667, 0.4179], ["Ga", 0.8333, 0.5, 0.4179], ["Ga", 0.0, 0.8333, 0.4179], ["Ga", 1.0, 0.3333, 0.4179], ["N", 0.0, 0.5, 0.4047], ["N", 0.1667, 0.8333, 0.4047], ["N", 0.0, 0.0, 0.4047], ["N", 0.1667, 0.3333, 0.4047], ["N", 0.3333, 0.6667, 0.4047], ["N", 0.3333, 0.1667, 0.4047], ["N", 0.5, 0.5, 0.4047], ["N", 0.6667, 0.8333, 0.4047], ["N", 0.5, 0.0, 0.4047], ["N", 0.6667, 0.3333, 0.4047], ["N", 0.8333, 0.6667, 0.4047], ["N", 0.8333, 0.1667, 0.4047], ["Ga", 0.0, 0.5, 0.3643], ["Ga", 0.1667, 0.8333, 0.3643], ["Ga", 0.0, 0.0, 0.3643], ["Ga", 0.1667, 0.3333, 0.3643], ["Ga", 0.3333, 0.6667, 0.3643], ["Ga", 0.3333, 0.1667, 0.3643], ["Ga", 0.5, 0.5, 0.3643], ["Ga", 0.6667, 0.8333, 0.3643], ["Ga", 0.5, 0.0, 0.3643], ["Ga", 0.6667, 0.3333, 0.3643], ["Ga", 0.8333, 0.6667, 0.3643], ["Ga", 0.8333, 0.1667, 0.3643], ["N", 0.1667, 0.6667, 0.3511], ["N", 0.3333, 1.0, 0.3511], ["N", 0.1667, 0.1667, 0.3511], ["N", 0.3333, 0.5, 0.3511], ["N", 0.5, 0.8333, 0.3511], ["N", 0.5, 0.3333, 0.3511], ["N", 0.6667, 0.6667, 0.3511], ["N", 0.8333, 1.0, 0.3511], ["N", 0.6667, 0.1667, 0.3511], ["N", 0.8333, 0.5, 0.3511], ["N", 0.0, 0.8333, 0.3511], ["N", 1.0, 0.3333, 0.3511], ["H", 0.3333, 1.0, 0.3301], ["H", 0.1667, 0.1667, 0.3301], ["H", 0.3333, 0.5, 0.3301], ["H", 0.5, 0.8333, 0.3301], ["H", 0.6667, 0.6667, 0.3301], ["H", 0.6667, 0.1667, 0.3301], ["H", 0.8333, 0.5, 0.3301], ["H", 0.0, 0.8333, 0.3301], ["H", 1.0, 0.3333, 0.3301], ["Ga", 0.9936, 0.4872, 0.0], ["Ga", 0.1599, 0.8255, 0.9968], ["Ga", 0.0037, 0.9984, 0.9969], ["Ga", 0.1657, 0.3314, 0.0022], ["Ga", 0.3389, 0.6735, 0.9983], ["Ga", 0.3347, 0.1779, 0.0006], ["Ga", 0.5043, 0.4981, 0.0109], ["Ga", 0.6663, 0.823, 0.9996], ["Ga", 0.4981, 0.0093, 0.9968], ["Ga", 0.6712, 0.3523, 0.0029], ["Ga", 0.8166, 0.6411, 0.9993], ["Ga", 0.8306, 0.1613, 0.9982], ["N", 0.1659, 0.6613, 0.0112], ["N", 0.3268, 0.9999, 0.0108], ["N", 0.1645, 0.1644, 0.0141], ["N", 0.3374, 0.5043, 0.0134], ["N", 0.504, 0.8414, 0.0114], ["N", 0.4995, 0.3301, 0.017], ["N", 0.67, 0.6651, 0.0159], ["N", 0.8333, 0.9947, 0.0115], ["N", 0.6671, 0.1748, 0.0111], ["N", 0.843, 0.5006, 0.0166], ["N", 0.9894, 0.8217, 0.0096], ["N", 0.996, 0.3247, 0.0137], ["Ga", 0.166, 0.6662, 0.0525], ["Ga", 0.3324, 0.9993, 0.0523], ["Ga", 0.1659, 0.1654, 0.0538], ["Ga", 0.3312, 0.501, 0.0547], ["Ga", 0.5007, 0.8351, 0.0525], ["Ga", 0.4996, 0.3301, 0.0564], ["Ga", 0.6704, 0.6699, 0.0556], ["Ga", 0.8345, 0.0001, 0.0524], ["Ga", 0.6671, 0.1671, 0.0526], ["Ga", 0.8353, 0.5009, 0.0553], ["Ga", 0.9989, 0.832, 0.0518], ["Ga", 0.9982, 0.332, 0.0537], ["N", 0.0, 0.5, 0.0668], ["N", 0.1667, 0.8333, 0.0668], ["N", 0.0, 0.0, 0.0668], ["N", 0.1667, 0.3333, 0.0668], ["N", 0.3333, 0.6667, 0.0668], ["N", 0.3333, 0.1667, 0.0668], ["N", 0.5, 0.5, 0.0668], ["N", 0.6667, 0.8333, 0.0668], ["N", 0.5, 0.0, 0.0668], ["N", 0.6667, 0.3333, 0.0668], ["N", 0.8333, 0.6667, 0.0668], ["N", 0.8333, 0.1667, 0.0668], ["Ga", 0.0, 0.5, 0.1071], ["Ga", 0.1667, 0.8333, 0.1071], ["Ga", 0.0, 0.0, 0.1071], ["Ga", 0.1667, 0.3333, 0.1071], ["Ga", 0.3333, 0.6667, 0.1071], ["Ga", 0.3333, 0.1667, 0.1071], ["Ga", 0.5, 0.5, 0.1071], ["Ga", 0.6667, 0.8333, 0.1071], ["Ga", 0.5, 0.0, 0.1071], ["Ga", 0.6667, 0.3333, 0.1071], ["Ga", 0.8333, 0.6667, 0.1071], ["Ga", 0.8333, 0.1667, 0.1071], ["N", 0.1667, 0.6667, 0.1203], ["N", 0.3333, 1.0, 0.1203], ["N", 0.1667, 0.1667, 0.1203], ["N", 0.3333, 0.5, 0.1203], ["N", 0.5, 0.8333, 0.1203], ["N", 0.5, 0.3333, 0.1203], ["N", 0.6667, 0.6667, 0.1203], ["N", 0.8333, 1.0, 0.1203], ["N", 0.6667, 0.1667, 0.1203], ["N", 0.8333, 0.5, 0.1203], ["N", 0.0, 0.8333, 0.1203], ["N", 1.0, 0.3333, 0.1203], ["Ga", 0.1667, 0.6667, 0.1607], ["Ga", 0.3333, 1.0, 0.1607], ["Ga", 0.1667, 0.1667, 0.1607], ["Ga", 0.3333, 0.5, 0.1607], ["Ga", 0.5, 0.8333, 0.1607], ["Ga", 0.5, 0.3333, 0.1607], ["Ga", 0.6667, 0.6667, 0.1607], ["Ga", 0.8333, 1.0, 0.1607], ["Ga", 0.6667, 0.1667, 0.1607], ["Ga", 0.8333, 0.5, 0.1607], ["Ga", 0.0, 0.8333, 0.1607], ["Ga", 1.0, 0.3333, 0.1607], ["N", 0.0, 0.5, 0.1739], ["N", 0.1667, 0.8333, 0.1739], ["N", 0.0, 0.0, 0.1739], ["N", 0.1667, 0.3333, 0.1739], ["N", 0.3333, 0.6667, 0.1739], ["N", 0.3333, 0.1667, 0.1739], ["N", 0.5, 0.5, 0.1739], ["N", 0.6667, 0.8333, 0.1739], ["N", 0.5, 0.0, 0.1739], ["N", 0.6667, 0.3333, 0.1739], ["N", 0.8333, 0.6667, 0.1739], ["N", 0.8333, 0.1667, 0.1739], ["Ga", 0.0, 0.5, 0.2142], ["Ga", 0.1667, 0.8333, 0.2142], ["Ga", 0.0, 0.0, 0.2142], ["Ga", 0.1667, 0.3333, 0.2142], ["Ga", 0.3333, 0.6667, 0.2142], ["Ga", 0.3333, 0.1667, 0.2142], ["Ga", 0.5, 0.5, 0.2142], ["Ga", 0.6667, 0.8333, 0.2142], ["Ga", 0.5, 0.0, 0.2142], ["Ga", 0.6667, 0.3333, 0.2142], ["Ga", 0.8333, 0.6667, 0.2142], ["Ga", 0.8333, 0.1667, 0.2142], ["N", 0.1667, 0.6667, 0.2274], ["N", 0.3333, 1.0, 0.2274], ["N", 0.1667, 0.1667, 0.2274], ["N", 0.3333, 0.5, 0.2274], ["N", 0.5, 0.8333, 0.2274], ["N", 0.5, 0.3333, 0.2274], ["N", 0.6667, 0.6667, 0.2274], ["N", 0.8333, 1.0, 0.2274], ["N", 0.6667, 0.1667, 0.2274], ["N", 0.8333, 0.5, 0.2274], ["N", 0.0, 0.8333, 0.2274], ["N", 1.0, 0.3333, 0.2274], ["H", 0.3333, 1.0, 0.2485], ["H", 0.1667, 0.1667, 0.2485], ["H", 0.3333, 0.5, 0.2485], ["H", 0.5, 0.8333, 0.2485], ["H", 0.6667, 0.6667, 0.2485], ["H", 0.6667, 0.1667, 0.2485], ["H", 0.8333, 0.5, 0.2485], ["H", 0.0, 0.8333, 0.2485], ["H", 1.0, 0.3333, 0.2485], ["La", 0.8534, 0.5998, 0.6446], ["O", 0.3901, 0.3303, 0.8306], ["O", 0.6442, 0.76, 0.9634], ["O", 0.5955, 0.3063, 0.8572], ["O", 0.0229, 0.322, 0.8721], ["O", 0.504, 0.0387, 0.9587], ["O", 0.4574, 0.6302, 0.7376], ["La", 0.4642, 0.7088, 0.8302], ["La", 0.9388, 0.6645, 0.7231], ["La", 0.3076, 0.8836, 0.6427], ["La", 0.526, 0.0856, 0.8718], ["O", 0.7712, 0.8951, 0.906], ["La", 0.4712, 0.3165, 0.64], ["O", 0.7089, 0.1353, 0.9047], ["O", 0.5034, 0.5211, 0.6168], ["O", 0.8741, 0.6828, 0.7847], ["O", 0.8368, 0.7585, 0.6128], ["La", 0.4193, 0.5047, 0.9478], ["O", 0.7582, 0.7147, 0.7209], ["La", 0.8001, 0.915, 0.6939], ["La", 0.8413, 0.0701, 0.8733], ["O", 0.741, 0.1732, 0.8449], ["O", 0.8431, 0.1001, 0.6153], ["O", 0.8239, 0.4827, 0.9095], ["La", 0.5503, 0.7542, 0.6359], ["O", 0.8663, 0.432, 0.7429], ["O", 0.1255, 0.8832, 0.8089], ["Al", 0.1784, 0.4748, 0.8829], ["O", 0.6939, 0.2149, 0.7001], ["O", 0.8177, 0.1378, 0.9598], ["O", 0.5603, 0.1841, 0.7898], ["O", 0.0583, 0.9031, 0.7479], ["O", 0.1233, 0.8305, 0.6162], ["O", 0.3493, 0.6701, 0.9598], ["O", 0.615, 0.967, 0.6732], ["O", 0.04, 0.0753, 0.8473], ["O", 0.6931, 0.4843, 0.973], ["La", 0.8554, 0.4132, 0.8665], ["La", 0.0047, 0.0801, 0.7637], ["La", 0.1774, 0.4551, 0.6471], ["O", 0.6901, 0.7314, 0.6658], ["O", 0.1815, 0.3603, 0.9651], ["La", 0.6343, 0.4486, 0.8168], ["O", 0.391, 0.8704, 0.8431], ["Al", 0.0527, 0.8016, 0.7773], ["O", 0.2422, 0.5094, 0.7918], ["O", 0.6187, 0.645, 0.813], ["O", 0.8241, 0.9253, 0.7902], ["O", 0.9499, 0.2426, 0.7922], ["La", 0.6039, 0.2781, 0.7443], ["La", 0.4234, 0.3379, 0.8808], ["O", 0.5106, 0.9868, 0.6177], ["La", 0.7037, 0.2994, 0.9389], ["La", 0.3777, 0.7833, 0.7515], ["O", 0.1554, 0.2892, 0.6157], ["La", 0.7082, 0.0608, 0.8032], ["O", 0.2875, 0.0526, 0.8595], ["O", 0.2316, 0.4491, 0.9152], ["O", 0.3709, 0.2466, 0.9645], ["O", 0.0543, 0.0346, 0.96], ["La", 0.1342, 0.6079, 0.9382], ["O", 0.1309, 0.7075, 0.7623], ["O", 0.4121, 0.0682, 0.6746], ["Al", 0.1279, 0.0311, 0.8729], ["O", 0.0102, 0.674, 0.6804], ["La", 0.0419, 0.2022, 0.9354], ["O", 0.1637, 0.8149, 0.9584], ["La", 0.1547, 0.7662, 0.8515], ["O", 0.8343, 0.0589, 0.731], ["O", 0.177, 0.14, 0.9023], ["O", 0.13, 0.6051, 0.8872], ["La", 0.0142, 0.4834, 0.7856], ["O", 0.6524, 0.46, 0.6703], ["La", 0.3341, 0.1085, 0.8114], ["O", 0.3167, 0.6742, 0.6173], ["O", 0.9852, 0.48, 0.6207], ["O", 0.7756, 0.6077, 0.8568], ["O", 0.471, 0.9884, 0.7278], ["O", 0.9497, 0.4514, 0.9628], ["La", 0.5224, 0.544, 0.6943], ["O", 0.0192, 0.8486, 0.8764], ["La", 0.6345, 0.9309, 0.9388], ["La", 0.9228, 0.2834, 0.7156], ["O", 0.2159, 0.2013, 0.7879], ["O", 0.9628, 0.2936, 0.6699], ["O", 0.6979, 0.8992, 0.8415], ["O", 0.5262, 0.8325, 0.7861], ["O", 0.1428, 0.2645, 0.73], ["La", 0.0451, 0.0417, 0.6277], ["O", 0.2896, 0.1177, 0.6165], ["O", 0.4774, 0.1952, 0.9097], ["O", 0.301, 0.5051, 0.857], ["O", 0.5488, 0.5311, 0.9087], ["O", 0.6757, 0.3333, 0.6182], ["La", 0.8607, 0.8168, 0.8292], ["O", 0.0246, 0.0136, 0.6719], ["O", 0.9976, 0.5454, 0.8292], ["O", 0.3147, 0.3261, 0.6715], ["Al", 0.5416, 0.0495, 0.6948], ["La", 0.2832, 0.051, 0.9395], ["La", 0.157, 0.3132, 0.8264], ["O", 0.5746, 0.4535, 0.7698], ["La", 0.752, 0.1971, 0.6453], ["O", 0.3934, 0.6249, 0.6682], ["La", 0.2367, 0.1495, 0.7013], ["La", 0.3406, 0.4057, 0.7599], ["O", 0.429, 0.3059, 0.7246], ["La", 0.7878, 0.6812, 0.9028], ["La", 0.6749, 0.7145, 0.7664]]}, "structure_after_r2scan": {"lattice_angstrom": [[9.567, 5.524, 0.0], [-9.567, 5.524, 0.0], [0.0, 0.0, 48.495]], "sites_fractional": [["Ga", 0.9978, 0.4978, 0.5831], ["Ga", 0.1573, 0.8257, 0.579], ["Ga", 0.989, 0.9843, 0.5707], ["Ga", 0.1642, 0.3333, 0.5778], ["Ga", 0.3315, 0.6678, 0.5803], ["Ga", 0.3233, 0.1534, 0.5804], ["Ga", 0.4945, 0.5008, 0.5797], ["Ga", 0.6834, 0.8264, 0.5757], ["Ga", 0.5018, 0.9989, 0.5808], ["Ga", 0.667, 0.3353, 0.5794], ["Ga", 0.8308, 0.6791, 0.5756], ["Ga", 0.8343, 0.1617, 0.5794], ["N", 0.163, 0.6624, 0.5663], ["N", 0.331, 0.9923, 0.5663], ["N", 0.1595, 0.1589, 0.5658], ["N", 0.3294, 0.5003, 0.5654], ["N", 0.5098, 0.8324, 0.5676], ["N", 0.4913, 0.3267, 0.5675], ["N", 0.6574, 0.6545, 0.5621], ["N", 0.8316, 0.0003, 0.5625], ["N", 0.6679, 0.1666, 0.5665], ["N", 0.8343, 0.5068, 0.5672], ["N", 0.0023, 0.8287, 0.5612], ["N", 0.9962, 0.3319, 0.566], ["Ga", 0.1654, 0.6652, 0.5261], ["Ga", 0.3331, 0.9988, 0.5259], ["Ga", 0.1679, 0.1676, 0.5248], ["Ga", 0.3336, 0.5011, 0.5255], ["Ga", 0.5007, 0.8331, 0.5261], ["Ga", 0.499, 0.3327, 0.5263], ["Ga", 0.6649, 0.6645, 0.5233], ["Ga", 0.8318, 0.0009, 0.523], ["Ga", 0.6666, 0.1664, 0.526], ["Ga", 0.8346, 0.5009, 0.5262], ["Ga", 0.0011, 0.8316, 0.5224], ["Ga", 0.9993, 0.3339, 0.5258], ["N", 0.0, 0.5, 0.5118], ["N", 0.1667, 0.8333, 0.5118], ["N", 0.0, 0.0, 0.5118], ["N", 0.1667, 0.3333, 0.5118], ["N", 0.3333, 0.6667, 0.5118], ["N", 0.3333, 0.1667, 0.5118], ["N", 0.5, 0.5, 0.5118], ["N", 0.6667, 0.8333, 0.5118], ["N", 0.5, 0.0, 0.5118], ["N", 0.6667, 0.3333, 0.5118], ["N", 0.8333, 0.6667, 0.5118], ["N", 0.8333, 0.1667, 0.5118], ["Ga", 0.0, 0.5, 0.4715], ["Ga", 0.1667, 0.8333, 0.4715], ["Ga", 0.0, 0.0, 0.4715], ["Ga", 0.1667, 0.3333, 0.4715], ["Ga", 0.3333, 0.6667, 0.4715], ["Ga", 0.3333, 0.1667, 0.4715], ["Ga", 0.5, 0.5, 0.4715], ["Ga", 0.6667, 0.8333, 0.4715], ["Ga", 0.5, 0.0, 0.4715], ["Ga", 0.6667, 0.3333, 0.4715], ["Ga", 0.8333, 0.6667, 0.4715], ["Ga", 0.8333, 0.1667, 0.4715], ["N", 0.1667, 0.6667, 0.4583], ["N", 0.3333, 1.0, 0.4583], ["N", 0.1667, 0.1667, 0.4583], ["N", 0.3333, 0.5, 0.4583], ["N", 0.5, 0.8333, 0.4583], ["N", 0.5, 0.3333, 0.4583], ["N", 0.6667, 0.6667, 0.4583], ["N", 0.8333, 1.0, 0.4583], ["N", 0.6667, 0.1667, 0.4583], ["N", 0.8333, 0.5, 0.4583], ["N", 0.0, 0.8333, 0.4583], ["N", 1.0, 0.3333, 0.4583], ["Ga", 0.1667, 0.6667, 0.4179], ["Ga", 0.3333, 1.0, 0.4179], ["Ga", 0.1667, 0.1667, 0.4179], ["Ga", 0.3333, 0.5, 0.4179], ["Ga", 0.5, 0.8333, 0.4179], ["Ga", 0.5, 0.3333, 0.4179], ["Ga", 0.6667, 0.6667, 0.4179], ["Ga", 0.8333, 1.0, 0.4179], ["Ga", 0.6667, 0.1667, 0.4179], ["Ga", 0.8333, 0.5, 0.4179], ["Ga", 0.0, 0.8333, 0.4179], ["Ga", 1.0, 0.3333, 0.4179], ["N", 0.0, 0.5, 0.4047], ["N", 0.1667, 0.8333, 0.4047], ["N", 0.0, 0.0, 0.4047], ["N", 0.1667, 0.3333, 0.4047], ["N", 0.3333, 0.6667, 0.4047], ["N", 0.3333, 0.1667, 0.4047], ["N", 0.5, 0.5, 0.4047], ["N", 0.6667, 0.8333, 0.4047], ["N", 0.5, 0.0, 0.4047], ["N", 0.6667, 0.3333, 0.4047], ["N", 0.8333, 0.6667, 0.4047], ["N", 0.8333, 0.1667, 0.4047], ["Ga", 0.0, 0.5, 0.3643], ["Ga", 0.1667, 0.8333, 0.3643], ["Ga", 0.0, 0.0, 0.3643], ["Ga", 0.1667, 0.3333, 0.3643], ["Ga", 0.3333, 0.6667, 0.3643], ["Ga", 0.3333, 0.1667, 0.3643], ["Ga", 0.5, 0.5, 0.3643], ["Ga", 0.6667, 0.8333, 0.3643], ["Ga", 0.5, 0.0, 0.3643], ["Ga", 0.6667, 0.3333, 0.3643], ["Ga", 0.8333, 0.6667, 0.3643], ["Ga", 0.8333, 0.1667, 0.3643], ["N", 0.1667, 0.6667, 0.3511], ["N", 0.3333, 1.0, 0.3511], ["N", 0.1667, 0.1667, 0.3511], ["N", 0.3333, 0.5, 0.3511], ["N", 0.5, 0.8333, 0.3511], ["N", 0.5, 0.3333, 0.3511], ["N", 0.6667, 0.6667, 0.3511], ["N", 0.8333, 1.0, 0.3511], ["N", 0.6667, 0.1667, 0.3511], ["N", 0.8333, 0.5, 0.3511], ["N", 0.0, 0.8333, 0.3511], ["N", 1.0, 0.3333, 0.3511], ["H", 0.3333, 1.0, 0.3301], ["H", 0.1667, 0.1667, 0.3301], ["H", 0.3333, 0.5, 0.3301], ["H", 0.5, 0.8333, 0.3301], ["H", 0.6667, 0.6667, 0.3301], ["H", 0.6667, 0.1667, 0.3301], ["H", 0.8333, 0.5, 0.3301], ["H", 0.0, 0.8333, 0.3301], ["H", 1.0, 0.3333, 0.3301], ["Ga", 0.997, 0.4935, 0.0003], ["Ga", 0.1652, 0.8314, 0.9968], ["Ga", 0.0066, 0.0027, 0.9974], ["Ga", 0.1738, 0.3384, 0.0008], ["Ga", 0.3403, 0.6757, 0.9988], ["Ga", 0.3355, 0.1777, 0.0013], ["Ga", 0.5203, 0.4983, 0.0049], ["Ga", 0.666, 0.8292, 0.9996], ["Ga", 0.5012, 0.0114, 0.9966], ["Ga", 0.6698, 0.3505, 0.0041], ["Ga", 0.8208, 0.6506, 0.001], ["Ga", 0.8372, 0.1679, 0.9988], ["N", 0.1678, 0.6655, 0.0118], ["N", 0.3306, 0.0024, 0.0113], ["N", 0.1665, 0.1688, 0.0141], ["N", 0.349, 0.508, 0.012], ["N", 0.5044, 0.8447, 0.0121], ["N", 0.4996, 0.329, 0.0178], ["N", 0.6718, 0.6725, 0.0158], ["N", 0.8357, 0.9987, 0.0117], ["N", 0.671, 0.1765, 0.0114], ["N", 0.8424, 0.5031, 0.0164], ["N", 0.9949, 0.8271, 0.0103], ["N", 0.003, 0.3318, 0.0135], ["Ga", 0.1666, 0.6668, 0.0525], ["Ga", 0.3331, 0.9998, 0.0523], ["Ga", 0.1661, 0.1666, 0.0536], ["Ga", 0.3351, 0.5016, 0.0531], ["Ga", 0.5007, 0.8354, 0.0525], ["Ga", 0.4991, 0.3319, 0.0563], ["Ga", 0.6681, 0.6687, 0.0551], ["Ga", 0.8344, 0.9998, 0.0524], ["Ga", 0.667, 0.1671, 0.0526], ["Ga", 0.8353, 0.5011, 0.0553], ["Ga", 0.9996, 0.8328, 0.052], ["Ga", 0.9998, 0.3328, 0.0534], ["N", 0.0, 0.5, 0.0668], ["N", 0.1667, 0.8333, 0.0668], ["N", 0.0, 0.0, 0.0668], ["N", 0.1667, 0.3333, 0.0668], ["N", 0.3333, 0.6667, 0.0668], ["N", 0.3333, 0.1667, 0.0668], ["N", 0.5, 0.5, 0.0668], ["N", 0.6667, 0.8333, 0.0668], ["N", 0.5, 0.0, 0.0668], ["N", 0.6667, 0.3333, 0.0668], ["N", 0.8333, 0.6667, 0.0668], ["N", 0.8333, 0.1667, 0.0668], ["Ga", 0.0, 0.5, 0.1071], ["Ga", 0.1667, 0.8333, 0.1071], ["Ga", 0.0, 0.0, 0.1071], ["Ga", 0.1667, 0.3333, 0.1071], ["Ga", 0.3333, 0.6667, 0.1071], ["Ga", 0.3333, 0.1667, 0.1071], ["Ga", 0.5, 0.5, 0.1071], ["Ga", 0.6667, 0.8333, 0.1071], ["Ga", 0.5, 0.0, 0.1071], ["Ga", 0.6667, 0.3333, 0.1071], ["Ga", 0.8333, 0.6667, 0.1071], ["Ga", 0.8333, 0.1667, 0.1071], ["N", 0.1667, 0.6667, 0.1203], ["N", 0.3333, 1.0, 0.1203], ["N", 0.1667, 0.1667, 0.1203], ["N", 0.3333, 0.5, 0.1203], ["N", 0.5, 0.8333, 0.1203], ["N", 0.5, 0.3333, 0.1203], ["N", 0.6667, 0.6667, 0.1203], ["N", 0.8333, 1.0, 0.1203], ["N", 0.6667, 0.1667, 0.1203], ["N", 0.8333, 0.5, 0.1203], ["N", 0.0, 0.8333, 0.1203], ["N", 1.0, 0.3333, 0.1203], ["Ga", 0.1667, 0.6667, 0.1607], ["Ga", 0.3333, 1.0, 0.1607], ["Ga", 0.1667, 0.1667, 0.1607], ["Ga", 0.3333, 0.5, 0.1607], ["Ga", 0.5, 0.8333, 0.1607], ["Ga", 0.5, 0.3333, 0.1607], ["Ga", 0.6667, 0.6667, 0.1607], ["Ga", 0.8333, 1.0, 0.1607], ["Ga", 0.6667, 0.1667, 0.1607], ["Ga", 0.8333, 0.5, 0.1607], ["Ga", 0.0, 0.8333, 0.1607], ["Ga", 1.0, 0.3333, 0.1607], ["N", 0.0, 0.5, 0.1739], ["N", 0.1667, 0.8333, 0.1739], ["N", 0.0, 0.0, 0.1739], ["N", 0.1667, 0.3333, 0.1739], ["N", 0.3333, 0.6667, 0.1739], ["N", 0.3333, 0.1667, 0.1739], ["N", 0.5, 0.5, 0.1739], ["N", 0.6667, 0.8333, 0.1739], ["N", 0.5, 0.0, 0.1739], ["N", 0.6667, 0.3333, 0.1739], ["N", 0.8333, 0.6667, 0.1739], ["N", 0.8333, 0.1667, 0.1739], ["Ga", 0.0, 0.5, 0.2142], ["Ga", 0.1667, 0.8333, 0.2142], ["Ga", 0.0, 0.0, 0.2142], ["Ga", 0.1667, 0.3333, 0.2142], ["Ga", 0.3333, 0.6667, 0.2142], ["Ga", 0.3333, 0.1667, 0.2142], ["Ga", 0.5, 0.5, 0.2142], ["Ga", 0.6667, 0.8333, 0.2142], ["Ga", 0.5, 0.0, 0.2142], ["Ga", 0.6667, 0.3333, 0.2142], ["Ga", 0.8333, 0.6667, 0.2142], ["Ga", 0.8333, 0.1667, 0.2142], ["N", 0.1667, 0.6667, 0.2274], ["N", 0.3333, 1.0, 0.2274], ["N", 0.1667, 0.1667, 0.2274], ["N", 0.3333, 0.5, 0.2274], ["N", 0.5, 0.8333, 0.2274], ["N", 0.5, 0.3333, 0.2274], ["N", 0.6667, 0.6667, 0.2274], ["N", 0.8333, 1.0, 0.2274], ["N", 0.6667, 0.1667, 0.2274], ["N", 0.8333, 0.5, 0.2274], ["N", 0.0, 0.8333, 0.2274], ["N", 1.0, 0.3333, 0.2274], ["H", 0.3333, 1.0, 0.2485], ["H", 0.1667, 0.1667, 0.2485], ["H", 0.3333, 0.5, 0.2485], ["H", 0.5, 0.8333, 0.2485], ["H", 0.6667, 0.6667, 0.2485], ["H", 0.6667, 0.1667, 0.2485], ["H", 0.8333, 0.5, 0.2485], ["H", 0.0, 0.8333, 0.2485], ["H", 1.0, 0.3333, 0.2485], ["La", 0.8656, 0.6766, 0.6449], ["O", 0.4251, 0.3849, 0.8311], ["O", 0.639, 0.7784, 0.9628], ["O", 0.6283, 0.3557, 0.8579], ["O", 0.0583, 0.3745, 0.8687], ["O", 0.5131, 0.0456, 0.9588], ["O", 0.5033, 0.6906, 0.7363], ["La", 0.5029, 0.76, 0.8284], ["La", 0.9849, 0.7249, 0.7208], ["La", 0.2883, 0.9223, 0.6434], ["La", 0.5611, 0.1305, 0.8707], ["O", 0.83, 0.9593, 0.9081], ["La", 0.4874, 0.338, 0.6398], ["O", 0.7419, 0.1795, 0.9047], ["O", 0.5128, 0.535, 0.6166], ["O", 0.922, 0.7421, 0.7807], ["O", 0.8275, 0.8135, 0.6029], ["La", 0.426, 0.5375, 0.9455], ["O", 0.7942, 0.7585, 0.7183], ["La", 0.8193, 0.9603, 0.6946], ["La", 0.8816, 0.1242, 0.8719], ["O", 0.7758, 0.2238, 0.8443], ["O", 0.8464, 0.1207, 0.6163], ["O", 0.8613, 0.5304, 0.9105], ["La", 0.5624, 0.8214, 0.6383], ["O", 0.9067, 0.4887, 0.74], ["O", 0.1691, 0.9385, 0.8065], ["Al", 0.2094, 0.5259, 0.8812], ["O", 0.7302, 0.2658, 0.695], ["O", 0.8328, 0.1502, 0.9608], ["O", 0.6018, 0.2454, 0.7894], ["O", 0.1054, 0.9659, 0.7454], ["O", 0.1002, 0.8208, 0.6151], ["O", 0.3397, 0.6785, 0.9607], ["O", 0.6286, 0.9997, 0.6748], ["O", 0.0798, 0.1262, 0.8467], ["O", 0.6696, 0.4923, 0.9765], ["La", 0.8901, 0.4642, 0.8651], ["La", 0.0432, 0.1351, 0.7634], ["La", 0.2214, 0.4928, 0.6479], ["O", 0.7342, 0.7881, 0.6611], ["O", 0.1872, 0.367, 0.9639], ["La", 0.6665, 0.4972, 0.8165], ["O", 0.4296, 0.9138, 0.8454], ["Al", 0.1006, 0.8623, 0.7744], ["O", 0.2811, 0.5661, 0.7912], ["O", 0.6631, 0.7004, 0.8117], ["O", 0.8635, 0.98, 0.7899], ["O", 0.9865, 0.2998, 0.7905], ["La", 0.6399, 0.3348, 0.7436], ["La", 0.4516, 0.3763, 0.8809], ["O", 0.4931, 0.9912, 0.6185], ["La", 0.7213, 0.3341, 0.9369], ["La", 0.4241, 0.8463, 0.7489], ["O", 0.1745, 0.3206, 0.6153], ["La", 0.7481, 0.1164, 0.802], ["O", 0.3243, 0.1008, 0.8586], ["O", 0.2545, 0.4927, 0.9136], ["O", 0.3756, 0.2453, 0.9657], ["O", 0.0583, 0.0361, 0.9608], ["La", 0.1306, 0.6239, 0.9369], ["O", 0.1769, 0.7669, 0.7591], ["O", 0.4289, 0.1148, 0.6749], ["Al", 0.1626, 0.0746, 0.8717], ["O", 0.05, 0.749, 0.676], ["La", 0.0497, 0.199, 0.9352], ["O", 0.1721, 0.8305, 0.9586], ["La", 0.1915, 0.8131, 0.8498], ["O", 0.8607, 0.1044, 0.7321], ["O", 0.2056, 0.1721, 0.9025], ["O", 0.1545, 0.6507, 0.8863], ["La", 0.0533, 0.5415, 0.7835], ["O", 0.6825, 0.5055, 0.6678], ["La", 0.3702, 0.1655, 0.8107], ["O", 0.3276, 0.6884, 0.6177], ["O", 0.9875, 0.4735, 0.6206], ["O", 0.8113, 0.6539, 0.8558], ["O", 0.5115, 0.0614, 0.7276], ["O", 0.948, 0.4693, 0.9635], ["La", 0.5563, 0.5883, 0.6929], ["O", 0.0554, 0.8926, 0.8747], ["La", 0.6606, 0.9633, 0.937], ["La", 0.956, 0.3273, 0.7151], ["O", 0.2565, 0.26, 0.7868], ["O", 0.0051, 0.321, 0.6699], ["O", 0.7392, 0.9488, 0.8421], ["O", 0.5621, 0.8924, 0.7851], ["O", 0.1736, 0.32, 0.73], ["La", 0.0494, 0.1011, 0.6318], ["O", 0.2885, 0.1243, 0.6185], ["O", 0.5054, 0.2291, 0.9103], ["O", 0.3349, 0.5652, 0.8557], ["O", 0.5787, 0.5741, 0.9079], ["O", 0.6771, 0.3448, 0.6169], ["La", 0.9015, 0.8685, 0.8276], ["O", 0.0488, 0.0554, 0.6756], ["O", 0.0292, 0.5961, 0.8273], ["O", 0.3397, 0.3683, 0.6707], ["Al", 0.5693, 0.1035, 0.6929], ["La", 0.3046, 0.0676, 0.9384], ["La", 0.1946, 0.3719, 0.8253], ["O", 0.6107, 0.5077, 0.7689], ["La", 0.8054, 0.2747, 0.6448], ["O", 0.4231, 0.6717, 0.6706], ["La", 0.2666, 0.1931, 0.7024], ["La", 0.3764, 0.4639, 0.7585], ["O", 0.4653, 0.3634, 0.7231], ["La", 0.8189, 0.7261, 0.9006], ["La", 0.7177, 0.767, 0.7649]]}, "definitions": "The barrier for holes is the channel's valence edge less the insulator's, and that for electrons is the insulator's conduction edge less the channel's. By our own rule, the glass's valence edge passes over one filled level for every 20 anions, which in oxides usually puts it 0.2 to 0.7 eV under the highest, and with nitrogen can put it further. Its conduction edge passes over up to as many empty levels that are spread over fewer than ten atoms.", "run_times": ["r²SCAN and HSE06 on the channel's crystal (4 atoms): 11 s on 16 vCPUs (Intel Xeon).", "melt, quench and vibrations of the glass with PET-MAD, 6 runs (95 atoms): 807 to 944 s each on 4 vCPUs (Intel Xeon).", "r²SCAN relaxation of the glass in the DFT code, 6 runs (95 atoms): 131 to 1,472 s each on 16 vCPUs (AMD EPYC, Intel Xeon).", "levels of the glass in the DFT code, once with HSE06 and twice with dielectric-dependent PBE0, 6 runs (95 atoms): 270 to 1,296 s each on 16 vCPUs (AMD EPYC, Intel Xeon).", "melt and quench of the insulator on the channel with PET-MAD, 10 runs (277 atoms): 631 to 1,499 s each on 16 vCPUs (AMD EPYC, Intel Xeon).", "r²SCAN relaxation of the stack in the DFT code, 10 runs (367 atoms): 389 to 1,281 s each on 16 vCPUs (AMD EPYC, Intel Xeon)."]}